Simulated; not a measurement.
{"property": "hyperfine couplings of a paramagnetic defect, as ESR and ENDOR would see them", "host": "rutile SnO₂", "formula": "SnO2", "defect": "Al on a site of Sn next to Ta on a site of Sn", "symbol": "Al_Sn–Ta_Sn", "charge": 1, "spin_S": "1/2", "method": "Every coupling is calculated by DFT, and not measured, in the plane-wave PAW program VASP 6.6.1 (a patched build), with the tensors as in Szász, Hornos, Marsman and Gali (Phys. Rev. B 88, 075202). Each is under its method's name: the screened hybrid HSE06; DD-PBE0, an unscreened hybrid with a share of 1/ε∞ = 0.243 of exact exchange (with ε∞ from r²SCAN in our DFT code); the meta-GGA r²SCAN; or the GGA PBEsol. With less exact exchange a trapped carrier tends to spread further. The cell has 120 sites, on r²SCAN's lattice from our DFT code, with the Γ point alone, a cutoff of 400 eV and the PAW files Al_GW, O, Sn_d_GW and Ta_sv_GW. The starting structure and the spin came from an earlier search over sites, shapes and spins, in r²SCAN and HSE06 in our DFT code. HSE06 relaxed it at that spin, aiming at forces under 0.05 eV/Å. Each method was then made self-consistent at that one structure and spin, from HSE06's orbitals. The contact term includes VASP's perturbative term for the core's polarisation at O, which VASP finds with a GGA's potential in every method. It leaves out the frozen core's polarisation at Al, Sn and Ta. No quadrupole coupling is given for Ta, as the field gradient there depends too much on the PAW file or on spin–orbit coupling. The calculation is scalar-relativistic, with no spin–orbit coupling, and so has no g shift and no orbital term. It has no vibrations either. Nuclear spins, moments and abundances are from EasySpin's table, after Stone (IAEA INDC(NDS)-0658 and 0650).", "lab_check": "For nuclei other than transition-metal guests' own, the method passed its check against 73 measured couplings of 45 centres: HSE06's median error in a coupling's size was 7%, with 65 within 30%. DD-PBE0's was 7%, r²SCAN's 10% and PBEsol's 19%. HSE06's median error in 16 measured quadrupole couplings' sizes was 8%, and 58 of 71 centres had the point group of their source's model. Signs weren't checked, and many of the measured values were read from abstracts or from others' tables. Another 8 measured centres have no finished calculation.", "known_error": "In tests in HSE06 on a few centres, the largest coupling of the atom with the most spin changed by up to 7% in a cell twice as large (5 centres, in SiC, AlN, Si₃N₄ and HfO₂), by up to 3% with a higher cutoff and finer grids (9 centres), and by under 1% when relaxed further (10). In the first two of those tests, weaker couplings changed by up to 11% and 6%. All of those were at the Γ point. For five more centres in smaller cells of InGaZnO₄, In₂O₃ and ZnO, three of them at a mean-value point, the higher cutoff and finer grids changed none by over 4%. In narrower gaps the spin reaches further, and the errors are larger: for Se⁺ in Si, in PBEsol, 512 sites on a mesh changed the nearest Si's coupling by about 20%, and a weaker one by over a factor of two. Each PAW file was tested on a few small radicals or free ions, against all-electron X2C in PySCF in the same functional, with the coupling's operator by our own code. Each isotope below has VASP's error in a for the worst test with s-like spin, and for the worst with pure p or d spin, whose a comes from polarisation alone, where there was such a test. Those errors are percentages of the all-electron HSE06 value, and a positive one lies on the side away from zero. With p or d spin, much of r²SCAN's and PBEsol's difference from HSE06 in a is this error in the core's treatment, so b and the atoms' spins compare the functionals more fairly. The field gradients weren't tested in that way. Quadrupole couplings of B, Zn, Ga, Ge and In may be somewhat off. Searching 61 defects again, with three times the random moves, found a lower state at 7 of their 183 stable charges (4%).", "definitions": "Couplings are for H = S·A·I, with the state's whole spin S, and include the sign of the isotope's magnetic moment. The isotropic part a is the contact term. The axial part b is half of the dipolar principal value of largest size, so an axial tensor has a + 2b along its axis and a − b across it. At g = 2, 28.0 MHz splits a line by 1 mT. Vzz is the electric field gradient's principal value of largest size, and η is |Vxx − Vyy|/|Vzz|. In the methods other than HSE06, b and Vzz are from the principal values whose axes lie nearest to HSE06's. An atom's spin is the net spin, in electrons, of all the space that is nearer to it than to any other atom, so a vacancy's is shared among its neighbours. The parts by angular momentum are those within its PAW sphere, which misses much of a diffuse orbital and can take in some of a neighbour's. Places are in Å from the defect's middle. They and the axes are in the Cartesian frame of the primitive cell below. A small v is a vacancy.", "notes": ["The quadrupole coupling of Al may be somewhat too small, through its PAW file.", "No a is given in r²SCAN for Ta. In the other methods it may be well off too, through the PAW file. "], "structure_in_HSE06": {"in_words": "One Al lies on a 6-fold site of Sn, with 6 O at 1.91 to 2.11 Å. One Ta lies on a 6-fold site of Sn, with 6 O at 1.92 to 2.06 Å. Those two atoms are 3.07 Å apart.", "atoms_as_element_x_y_z_spin": ["Al 0.05 -0.06 1.53 -0.01", "Ta -0.05 0.06 -1.53 0.00", "O 0.85 -0.85 3.08 0.01", "O 0.85 -0.85 -0.02 0.00", "O -0.93 0.93 -0.06 0.00", "O -1.41 -1.31 1.57 0.04", "O 1.30 1.42 1.58 0.04", "O 1.37 1.46 -1.62 0.00", "O -1.45 -1.37 -1.62 0.00", "O -0.94 0.94 3.00 0.87", "O -0.94 0.95 -3.13 0.00", "O 0.85 -0.86 -3.14 0.00"]}, "spin_on_all_atoms_by_element": {"HSE06": {"Al": -0.01, "O": 1.02, "Sn": -0.01, "Ta": 0.0}, "DD-PBE0": {"Al": -0.01, "O": 1.02, "Sn": -0.01, "Ta": 0.0}, "r²SCAN": {"Al": -0.01, "O": 1.03, "Sn": -0.02, "Ta": 0.0}, "PBEsol": {"Al": -0.01, "O": 1.03, "Sn": -0.03, "Ta": 0.0}}, "isotopes": {"²⁷Al": {"I": "5/2", "γ/2π_MHz/T": 11.103, "Q_barn": 0.1466, "natural_abundance_percent": 100.0, "tests_on_radicals": {"with s-like spin": {"all_electron_a_in_HSE06_MHz": 640, "VASP's_error_percent": {"HSE06": -1, "r²SCAN": -5, "PBEsol": 0}}, "with pure p spin": {"all_electron_a_in_HSE06_MHz": -118, "VASP's_error_percent": {"HSE06": 4, "r²SCAN": 11, "PBEsol": -4}}, "VASP's_error_in_b_in_HSE06_percent": 0}}, "¹⁸¹Ta": {"I": "7/2", "γ/2π_MHz/T": 5.163, "Q_barn": 3.17, "natural_abundance_percent": 99.988, "tests_on_radicals": {"with pure d spin": {"all_electron_a_in_HSE06_MHz": -978, "VASP's_error_percent": {"HSE06": 28, "r²SCAN": 41, "PBEsol": 19}}}}, "¹⁷O": {"I": "5/2", "γ/2π_MHz/T": -5.774, "Q_barn": -0.0256, "natural_abundance_percent": 0.038, "tests_on_radicals": {"with s-like spin": {"all_electron_a_in_HSE06_MHz": -275, "VASP's_error_percent": {"HSE06": 3, "r²SCAN": 15, "PBEsol": 6}}, "with pure p spin": {"all_electron_a_in_HSE06_MHz": -58.8, "VASP's_error_percent": {"HSE06": 5, "r²SCAN": 69, "PBEsol": 19}}, "VASP's_error_in_b_in_HSE06_percent": 2}}, "¹¹⁹Sn": {"I": "1/2", "γ/2π_MHz/T": -15.966, "natural_abundance_percent": 8.59, "tests_on_radicals": {"with s-like spin": {"all_electron_a_in_HSE06_MHz": -4108, "VASP's_error_percent": {"HSE06": -2, "r²SCAN": -3, "PBEsol": 4}}, "with pure p spin": {"all_electron_a_in_HSE06_MHz": -1134, "VASP's_error_percent": {"HSE06": -9, "r²SCAN": -22, "PBEsol": 8}}, "VASP's_error_in_b_in_HSE06_percent": 0}}}, "about_the_shells": "No symmetry was imposed on the runs. The approximate point group has those of the crystal's operations that keep the nearby atoms within 0.07 Å (0.2 Å in a flexible network, if its bonds match), and the main spins and their couplings within 15%, in HSE06 or on a mesh if one was run. Spins and tensors are averaged over it, since the supercell and its k-point often have less symmetry than the defect. Where they split like nuclei by more than that, the group found is too low. A shell is the nuclei of one element that lie about as far from the defect's middle and whose principal values match within about 5% of the largest, by symmetry or by chance. Its values are their mean, and its place, neighbours and axis are those of one of them. Only the defect's own atoms, those with the most spin and the most strongly coupled are given, and none that lies nearly as close to the defect's image in the next cell. The values are for one frozen structure, whose spin can be gathered on fewer atoms than ESR finds. A real centre that hops or tunnels between like distortions shows their average, and one on another of the host's sites may differ.", "approximate_point_group": "Cs", "shells": [{"nucleus": "²⁷Al", "count": 1, "role": "the defect's own", "place_Å": "0.05 -0.06 1.53", "from_the_nearest_atom_with_the_most_spin_Å": 2.03, "neighbours": "6 O at 1.91 to 2.11 Å", "spin_on_each_atom": {"HSE06": -0.008, "DD-PBE0": -0.008, "r²SCAN": -0.009, "PBEsol": -0.006}, "spin_in_its_sphere_in_HSE06": {"s": -0.002, "p": -0.004, "d": -0.002}, "isotropic_a_MHz": {"HSE06": -16.8, "DD-PBE0": -16.7, "r²SCAN": -17.0, "PBEsol": -14.4}, "axial_b_MHz": {"HSE06": 0.97, "DD-PBE0": 0.97, "r²SCAN": 0.64, "PBEsol": 0.42}, "principal_values_in_HSE06_MHz": [-17.8, -17.7, -14.8], "axis_of_b_in_HSE06": "-0.40 0.40 0.82", "quadrupole_coupling_eQVzz/h_MHz": {"HSE06": 5.21, "DD-PBE0": 5.2, "r²SCAN": 4.62, "PBEsol": 4.51}, "η_in_HSE06": 0.65}, {"nucleus": "¹⁸¹Ta", "count": 1, "role": "the defect's own", "place_Å": "-0.05 0.06 -1.53", "from_the_nearest_atom_with_the_most_spin_Å": 4.7, "neighbours": "6 O at 1.92 to 2.06 Å", "spin_on_each_atom": {"HSE06": 0.0, "DD-PBE0": 0.0, "r²SCAN": -0.001, "PBEsol": -0.001}, "isotropic_a_MHz": {"HSE06": -0.57, "DD-PBE0": -0.39, "PBEsol": -1.86}, "axial_b_MHz": {"HSE06": 0.08, "DD-PBE0": 0.08, "r²SCAN": 0.08, "PBEsol": 0.06}, "principal_values_in_HSE06_MHz": [-0.68, -0.61, -0.41], "axis_of_b_in_HSE06": "-0.02 0.02 1.00"}, {"nucleus": "¹⁷O", "count": 1, "role": "the one with the most spin in HSE06", "place_Å": "-0.94 0.94 3.00", "neighbours": "1 Al at 2.03 Å and 2 Sn at 2.21 to 2.25 Å", "spin_on_each_atom": {"HSE06": 0.874, "DD-PBE0": 0.872, "r²SCAN": 0.684, "PBEsol": 0.46}, "spin_in_its_sphere_in_HSE06": {"s": 0.013, "p": 0.699}, "isotropic_a_MHz": {"HSE06": -53.6, "DD-PBE0": -52.9, "r²SCAN": -82.9, "PBEsol": -18.3}, "core's_part_of_a_in_HSE06_MHz": 111, "axial_b_MHz": {"HSE06": -129, "DD-PBE0": -128, "r²SCAN": -102, "PBEsol": -66.1}, "principal_values_in_HSE06_MHz": [-311, 75.9, 74.2], "axis_of_b_in_HSE06": "0.71 0.71 0.00", "quadrupole_coupling_eQVzz/h_MHz": {"HSE06": -13.0, "DD-PBE0": -12.9, "r²SCAN": -8.76, "PBEsol": -3.23}, "η_in_HSE06": 0.1}, {"nucleus": "¹¹⁹Sn", "count": 1, "place_Å": "-2.50 2.50 3.16", "from_the_nearest_atom_with_the_most_spin_Å": 2.21, "neighbours": "6 O at 2.01 to 2.21 Å", "spin_on_each_atom": {"HSE06": -0.006, "DD-PBE0": -0.006, "r²SCAN": -0.006, "PBEsol": -0.005}, "spin_in_its_sphere_in_HSE06": {"s": -0.003, "p": -0.006, "d": -0.003, "f": 0.001}, "isotropic_a_MHz": {"HSE06": 93.8, "DD-PBE0": 94.1, "r²SCAN": 106, "PBEsol": 118}, "axial_b_MHz": {"HSE06": 4.75, "DD-PBE0": 4.69, "r²SCAN": 4.59, "PBEsol": 3.21}, "principal_values_in_HSE06_MHz": [103, 90.4, 87.7], "axis_of_b_in_HSE06": "0.71 -0.71 -0.05"}, {"nucleus": "¹¹⁹Sn", "count": 1, "place_Å": "0.04 -0.04 4.78", "from_the_nearest_atom_with_the_most_spin_Å": 2.25, "neighbours": "6 O at 2.03 to 2.25 Å", "spin_on_each_atom": {"HSE06": -0.006, "DD-PBE0": -0.006, "r²SCAN": -0.007, "PBEsol": -0.005}, "spin_in_its_sphere_in_HSE06": {"s": -0.002, "p": -0.005, "d": -0.003}, "isotropic_a_MHz": {"HSE06": 80.7, "DD-PBE0": 81.1, "r²SCAN": 101, "PBEsol": 128}, "axial_b_MHz": {"HSE06": 5.61, "DD-PBE0": 5.54, "r²SCAN": 5.28, "PBEsol": 3.8}, "principal_values_in_HSE06_MHz": [92.0, 77.3, 73.0], "axis_of_b_in_HSE06": "0.55 -0.55 0.63"}, {"nucleus": "¹¹⁹Sn", "count": 2, "place_Å": "2.28 2.39 0.00", "from_the_nearest_atom_with_the_most_spin_Å": 4.64, "neighbours": "6 O at 2.05 to 2.10 Å", "spin_on_each_atom": {"HSE06": 0.0, "DD-PBE0": 0.0, "r²SCAN": -0.001, "PBEsol": -0.001}, "spin_in_its_sphere_in_HSE06": {"s": -0.001, "d": 0.001}, "isotropic_a_MHz": {"HSE06": 28.9, "DD-PBE0": 28.6, "r²SCAN": 52.2, "PBEsol": 44.1}, "axial_b_MHz": {"HSE06": -1.55, "DD-PBE0": -1.57, "r²SCAN": -0.71, "PBEsol": -0.33}, "principal_values_in_HSE06_MHz": [30.5, 30.3, 25.8], "axis_of_b_in_HSE06": "-0.49 -0.53 0.70"}, {"nucleus": "¹⁷O", "count": 2, "place_Å": "1.30 1.42 1.58", "from_the_nearest_atom_with_the_most_spin_Å": 2.7, "neighbours": "1 Al at 1.93 Å and 2 Sn at 2.10 Å", "spin_on_each_atom": {"HSE06": 0.043, "DD-PBE0": 0.044, "r²SCAN": 0.075, "PBEsol": 0.078}, "spin_in_its_sphere_in_HSE06": {"s": 0.001, "p": 0.04}, "isotropic_a_MHz": {"HSE06": -7.09, "DD-PBE0": -6.98, "r²SCAN": -10.3, "PBEsol": -3.83}, "core's_part_of_a_in_HSE06_MHz": 6.46, "axial_b_MHz": {"HSE06": -7.83, "DD-PBE0": -7.92, "r²SCAN": -12.4, "PBEsol": -11.9}, "principal_values_in_HSE06_MHz": [-22.7, 0.8, 0.68], "axis_of_b_in_HSE06": "0.87 -0.22 -0.44", "quadrupole_coupling_eQVzz/h_MHz": {"HSE06": 5.99, "DD-PBE0": 5.96, "r²SCAN": 5.04, "PBEsol": 4.92}, "η_in_HSE06": 0.09}, {"nucleus": "¹¹⁹Sn", "count": 1, "place_Å": "2.31 -2.32 3.16", "from_the_nearest_atom_with_the_most_spin_Å": 4.6, "neighbours": "6 O at 2.07 to 2.08 Å", "spin_on_each_atom": {"HSE06": -0.001, "DD-PBE0": -0.001, "r²SCAN": -0.001, "PBEsol": -0.001}, "isotropic_a_MHz": {"HSE06": 16.5, "DD-PBE0": 16.4, "r²SCAN": 27.5, "PBEsol": 34.6}, "axial_b_MHz": {"HSE06": 0.4, "DD-PBE0": 0.4, "r²SCAN": 0.57, "PBEsol": 0.53}, "principal_values_in_HSE06_MHz": [17.3, 16.1, 16.1], "axis_of_b_in_HSE06": "0.71 -0.71 0.05"}], "agreement_between_methods": {"about": "Each is against HSE06. The overlap is 1 − Σ|s − s′|/Σ(|s| + |s′|) over all atoms, and is 1 where their spins are the same. The counts and the mean are over the shells above that have a principal value of 5 MHz or more in HSE06, and the mean is of the changes' sizes, in the principal value whose axis lies nearest to that of HSE06's largest. DD-PBE0 has nearly HSE06's share of exact exchange in this host, so their agreement is little test.", "DD-PBE0": {"overlap_of_the_atoms'_spins": 1.0, "shells_with_the_same_sign_of_a": "7 of 7", "same_strongest_shell": true, "mean_change_in_the_largest_principal_value_percent": 0}, "r²SCAN": {"overlap_of_the_atoms'_spins": 0.81, "shells_with_the_same_sign_of_a": "7 of 7", "same_strongest_shell": true, "mean_change_in_the_largest_principal_value_percent": 33}, "PBEsol": {"overlap_of_the_atoms'_spins": 0.6, "shells_with_the_same_sign_of_a": "7 of 7", "same_strongest_shell": true, "mean_change_in_the_largest_principal_value_percent": 44}}, "host_crystal": {"space_group": "P4_2/mnm", "primitive_cell_Å": ["0.0000 0.0000 3.2007", "4.7596 0.0000 0.0000", "0.0000 4.7596 0.0000"], "supercell_matrix": [[-2, 2, -1], [2, -1, -2], [-2, -2, 1]], "nearest_image_Å": 12.4}, "run_times": ["a rough start in PBEsol or PBEsol+U, an HSE06 relaxation, and the couplings in HSE06 and then in the three other methods, in VASP (120 atoms): 6,974 s on 16 vCPUs (AMD EPYC)."]}